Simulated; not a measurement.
{"formula": "Hf6Ni16Ge7", "space_group": "Fm-3m", "property": "phonon spectrum", "method": {"name": "harmonic phonons by finite displacements in r²SCAN", "program": "The DFT code for the forces and phonopy 4.13 for the interpolation, with our own scripts for the force constants and sums", "known_error": "In our tests on crystals that r²SCAN makes metals without moments, the entropy at 298 K was typically 2% from the measured one and at worst 13% too low (13 crystals), the highest optical frequency at Γ, without any longitudinal shift, typically 4% and at worst 14% (14), and the zone's boundary wasn't tested."}, "notes": ["The force constants are from frozen waves at 3 distinct wavevectors, on a superlattice that is at least 16 Å across.", "The electrons are smeared by 0.15 eV, which weakens any anomaly that comes from the Fermi surface.", "The sums over the modes are given whether or not the crystal survives to each temperature, and leave out anharmonicity, thermal expansion and the electrons' part.", "The k-points can move a metal's low modes far: in our tests a denser mesh raised one by half in one metal, and made a large imaginary one real in another.", "An instability that the Fermi surface causes between the calculated wavevectors could be missed, as could a weak one to a uniform strain.", "The Debye temperature is that of a Debye spectrum with the same mean frequency, and can lie far from the usual one, which rests on the sound waves.", "The dispersion's lines are in the reciprocal axes of the conventional cell, and run from Γ up to the wave that doubles the primitive cell. A point with * is interpolated, which is least sure for the lowest branches, and can make a real mode imaginary.", "The values leave out spin–orbit coupling."], "structure": {"cell": {"a": 11.504}, "sites": [["Hf", "24e", 0.2948, 0, 0], ["Ni", "32f", 0.1185, 0.1185, 0.1185], ["Ni", "32f", 0.3316, 0.3316, 0.3316], ["Ge", "4a", 0, 0, 0], ["Ge", "24d", 0, 0.25, 0.25]], "relaxed_in": "r²SCAN", "starting_structure": "a calculated one from the Materials Project"}, "values": {"has_imaginary_modes": false, "highest_frequency_cm-1": 321, "optical_frequencies_at_gamma_cm-1": [83, 83, 99, 99, 99, 104, 104, 104, 112, 112, 112, 124, 124, 124, 125, 125, 126, 126, 126, 128, 130, 130, 130, 134, 134, 134, 147, 147, 148, 148, 148, 158, 158, 158, 162, 162, 162, 171, 171, 171, 172, 172, 172, 178, 178, 178, 178, 178, 184, 190, 190, 190, 204, 204, 204, 208, 208, 208, 208, 222, 233, 233, 233, 238, 238, 238, 250, 253, 253, 253, 254, 254, 263, 277, 277, 277, 287, 287, 287, 320, 320, 320, 321, 321], "frequencies_at_zone_boundary_cm-1": {"L": [65, 65, 72, 72, 88, 88, 100, 102, 104, 109, 109, 110, 110, 112, 114, 114, 114, 122, 123, 123, 127, 129, 129, 131, 131, 140, 144, 148, 148, 152, 152, 152, 154, 154, 156, 156, 160, 162, 162, 165, 166, 166, 166, 173, 175, 176, 176, 180, 180, 180, 189, 189, 191, 191, 191, 196, 197, 198, 202, 202, 204, 204, 214, 215, 215, 218, 240, 240, 240, 241, 245, 245, 249, 270, 270, 281, 281, 282, 282, 285, 286, 300, 304, 320, 320, 320, 320], "X": [74, 74, 77, 78, 78, 91, 93, 93, 95, 102, 102, 104, 116, 119, 119, 120, 124, 124, 124, 126, 126, 127, 132, 133, 135, 137, 148, 149, 152, 152, 154, 154, 156, 156, 160, 162, 162, 162, 162, 162, 163, 165, 167, 171, 172, 172, 177, 177, 184, 185, 185, 185, 187, 192, 192, 196, 201, 201, 201, 203, 203, 207, 208, 210, 218, 218, 222, 234, 236, 240, 240, 249, 271, 271, 274, 274, 277, 281, 288, 289, 289, 300, 313, 316, 316, 316, 321]}, "dispersion_cm-1": {"(ζ, 0, 0)": {"ζ = 0": [0, 0, 0, 83, 83, 99, 99, 99, 104, 104, 104, 112, 112, 112, 124, 124, 124, 125, 125, 126, 126, 126, 128, 130, 130, 130, 134, 134, 134, 147, 147, 148, 148, 148, 158, 158, 158, 161, 161, 161, 171, 171, 171, 172, 172, 172, 178, 178, 178, 178, 178, 184, 190, 190, 190, 204, 204, 204, 208, 208, 208, 208, 222, 233, 233, 233, 238, 238, 238, 250, 253, 253, 253, 254, 254, 263, 277, 277, 277, 287, 287, 287, 320, 320, 320, 321, 321], "ζ = 1/2*": [42, 42, 74, 80, 85, 95, 95, 99, 99, 106, 107, 107, 107, 111, 121, 121, 121, 123, 123, 124, 128, 128, 129, 130, 130, 134, 140, 146, 146, 148, 148, 151, 151, 152, 156, 156, 161, 161, 163, 164, 168, 171, 171, 171, 172, 175, 176, 177, 177, 181, 181, 185, 192, 192, 195, 199, 200, 200, 208, 208, 209, 209, 218, 220, 221, 221, 231, 234, 243, 243, 243, 251, 256, 256, 266, 280, 282, 282, 284, 286, 286, 287, 318, 318, 318, 319, 321], "ζ = 1": [74, 74, 77, 78, 78, 91, 93, 93, 95, 102, 102, 104, 116, 119, 119, 120, 124, 124, 124, 126, 126, 127, 132, 133, 135, 137, 148, 149, 152, 152, 154, 154, 156, 156, 160, 162, 162, 162, 162, 162, 163, 165, 167, 171, 172, 172, 177, 177, 184, 185, 185, 185, 187, 192, 192, 196, 201, 201, 201, 203, 203, 207, 208, 210, 218, 218, 222, 234, 236, 240, 240, 249, 271, 271, 274, 274, 277, 281, 288, 289, 289, 300, 313, 316, 316, 316, 321]}, "(ζ, ζ, 0)": {"ζ = 0": [0, 0, 0, 83, 83, 99, 99, 99, 104, 104, 104, 112, 112, 112, 124, 124, 124, 125, 125, 126, 126, 126, 128, 130, 130, 130, 134, 134, 134, 147, 147, 148, 148, 148, 158, 158, 158, 161, 161, 161, 171, 171, 171, 172, 172, 172, 178, 178, 178, 178, 178, 184, 190, 190, 190, 204, 204, 204, 208, 208, 208, 208, 222, 233, 233, 233, 238, 238, 238, 250, 253, 253, 253, 254, 254, 263, 277, 277, 277, 287, 287, 287, 320, 320, 320, 321, 321], "ζ = 1/2*": [57, 58, 80, 83, 91, 92, 93, 94, 98, 105, 106, 109, 110, 114, 115, 121, 121, 123, 124, 124, 124, 126, 130, 132, 133, 139, 145, 146, 150, 151, 151, 152, 153, 155, 158, 159, 159, 160, 161, 164, 166, 167, 170, 171, 175, 176, 177, 179, 180, 183, 184, 187, 190, 192, 193, 195, 196, 202, 205, 205, 207, 209, 214, 215, 216, 218, 223, 231, 238, 241, 248, 259, 260, 260, 268, 280, 281, 281, 283, 286, 287, 295, 311, 317, 319, 320, 321], "ζ = 1": [74, 74, 77, 78, 78, 91, 93, 93, 95, 102, 102, 104, 116, 119, 119, 120, 124, 124, 124, 126, 126, 127, 132, 133, 135, 137, 148, 149, 152, 152, 154, 154, 156, 156, 160, 162, 162, 162, 162, 162, 163, 165, 167, 171, 172, 172, 177, 177, 184, 185, 185, 185, 187, 192, 192, 196, 201, 201, 201, 203, 203, 207, 208, 210, 218, 218, 222, 234, 236, 240, 240, 249, 271, 271, 274, 274, 277, 281, 288, 289, 289, 300, 313, 316, 316, 316, 321]}, "(ζ, ζ, ζ)": {"ζ = 0": [0, 0, 0, 83, 83, 99, 99, 99, 104, 104, 104, 112, 112, 112, 124, 124, 124, 125, 125, 126, 126, 126, 128, 130, 130, 130, 134, 134, 134, 147, 147, 148, 148, 148, 158, 158, 158, 161, 161, 161, 171, 171, 171, 172, 172, 172, 178, 178, 178, 178, 178, 184, 190, 190, 190, 204, 204, 204, 208, 208, 208, 208, 222, 233, 233, 233, 238, 238, 238, 250, 253, 253, 253, 254, 254, 263, 277, 277, 277, 287, 287, 287, 320, 320, 320, 321, 321], "ζ = 1/4*": [37, 37, 65, 82, 82, 97, 97, 100, 103, 103, 105, 108, 112, 112, 118, 118, 122, 123, 123, 124, 127, 127, 130, 133, 133, 135, 139, 142, 142, 150, 150, 150, 151, 151, 157, 157, 157, 161, 161, 165, 169, 169, 169, 169, 176, 176, 177, 178, 178, 180, 180, 185, 190, 193, 193, 198, 202, 205, 205, 206, 206, 211, 220, 220, 220, 222, 237, 242, 243, 243, 248, 248, 249, 261, 261, 277, 280, 280, 285, 285, 286, 287, 315, 320, 320, 320, 320], "ζ = 1/2": [65, 65, 72, 72, 88, 88, 100, 102, 104, 109, 109, 110, 110, 112, 114, 114, 114, 122, 123, 123, 127, 129, 129, 131, 131, 140, 144, 148, 148, 152, 152, 152, 154, 154, 156, 156, 160, 162, 162, 165, 166, 166, 166, 173, 175, 176, 176, 180, 180, 180, 189, 189, 191, 191, 191, 196, 197, 198, 202, 202, 204, 204, 214, 215, 215, 218, 240, 240, 240, 241, 245, 245, 249, 270, 270, 281, 281, 282, 282, 285, 286, 300, 304, 320, 320, 320, 320]}}, "density_of_states": {"bin_width_cm-1": 20, "percent_of_modes": [0, 0, 1, 3, 6, 8, 12, 12, 14, 10, 10, 4, 5, 4, 6, 4, 2]}, "mean_frequency_cm-1": 181, "mean_frequency_by_element_cm-1": {"Hf": 116, "Ni": 196, "Ge": 203}, "debye_temperature_of_the_mean_frequency_K": 347, "widest_gap_cm-1": 0, "zero_point_energy_meV_per_atom": 33.7, "vibrational_free_energy_meV_per_atom": {"50 K": 33, "100 K": 30, "200 K": 14, "298 K": -13, "600 K": -139, "1000 K": -366}, "vibrational_entropy_J_per_K_mol_atoms": {"50 K": 2.2, "100 K": 9.2, "200 K": 22.0, "298 K": 31.0, "600 K": 47.8, "1000 K": 60.4}, "isochoric_heat_capacity_J_per_K_mol_atoms": {"50 K": 5.7, "100 K": 14.8, "200 K": 21.5, "298 K": 23.3, "600 K": 24.5, "1000 K": 24.8}, "isochoric_specific_heat_at_298_K_J_per_g_K": 0.268, "mean_on_site_force_constant_N_per_m": {"Hf": 156, "Ni": 144, "Ge": 198}, "rms_displacement_along_one_axis_at_298_K_Å": {"Hf": 0.064, "Ni": 0.07, "Ge": 0.065}, "rms_displacement_along_one_axis_at_0_K_Å": {"Hf": 0.03, "Ni": 0.04, "Ge": 0.037}}, "ground_state": {"method": "r²SCAN", "program": "dft", "energy_above_hull_meV_per_atom": 0, "magnetic_order": "none"}, "notes_on_the_results": {"notes": ["The zone's boundary is listed only where a wave doubles the cell. The softest mode there has 63% of its kinetic energy on Hf, 25% on Ni and 13% on Ge, and moves the atoms mostly across the wavevector.", "The spectrum has no gap wider than 6 cm⁻¹."]}, "run_times": {"this_property": ["r²SCAN single point (29 atoms, 6×6×6 k-mesh): 69 s on 4 vCPUs (Intel Xeon).", "r²SCAN single point, 28 runs: from 76 s (29 atoms, 6×6×6 k-mesh) to 13 min (58 atoms, 108 k-points) on 16 vCPUs, summing to 3.0 h.", "phonopy, phonon spectrum and thermal properties from given force constants (29 atoms): 3 s on 4 vCPUs (AMD EPYC).", "phonopy, phonon density of states from given force constants (29 atoms): 3 s on 4 vCPUs (Intel Xeon).", "phonopy, phonon dispersion from given force constants (29 atoms): 2 s on 4 vCPUs (AMD EPYC).", "Together these used 48 vCPU-hours."]}}